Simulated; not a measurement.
{"formula": "Au2SbTe", "space_group": "R-3m", "property": "optical response and colour of a metal", "method": {"name": "r²SCAN", "program": "dft", "known_error": "In our tests on 21 metals, its reflectance near 633 nm missed the measured one by 4 percentage points in the median, but by 19 to 28 in copper, TiN and AuAl₂, and in an earlier test by 38 in VN."}, "notes": ["The spectrum is that of independent particles, without local fields or spin–orbit coupling. The free electrons' damping isn't calculated, but taken as 0.1 eV. The transitions between bands are smeared by 0.1 eV, and their lifetimes, which would smooth peaks and dips, are left out.", "A reflectance is a flat surface's at normal incidence, and the colour is that of its mirror reflection in daylight. They and ε are means over polarisations. The film is free-standing and has that mean ε, and the sunlight is AM1.5G. The sphere is far smaller than the wavelength, and a value for a range is a mean over photon energy. The dip is the lowest clear local minimum from 390 to 750 nm, and its place is only rough.", "r²SCAN puts the filled d bands of Au too high, so any transitions from them begin too low, in a true metal by some tenths of an eV.", "The lowest plasmon is taken as the first energy at which ε₁ rises through zero with an ε₂ under 2, or under 5 if that zero is sharp. The strongest peak of energy loss can lie far higher."], "values": {"unscreened_plasma_energy_of_free_electrons_eV": 8.26, "least_unscreened_plasma_energy_over_polarisations_eV": 8.12, "polarisation_of_plasmon_and_onset": "none, as they are those of the mean ε", "lowest_plasmon_eV": 7.39, "interband_onset_eV": null, "reflectance_percent": {"450 nm": 70, "550 nm": 70, "633 nm": 76, "650 nm": 77}, "permittivity_at_633_nm": {"ε1": -19, "ε2": 16}, "dip_in_reflectance": {"wavelength_nm": 520, "reflectance_percent": 67}, "interband_ε2": {"0.5 eV": 91, "0.75 eV": 47, "1 eV": 38, "1.25 eV": 22, "1.5 eV": 19, "2 eV": 15, "3 eV": 10, "5 eV": 4.3}, "plasmonic_quality_−ε1/ε2_at_633_nm": 1.2, "colour_CIELAB": {"L*": 88, "a*": 4, "b*": 1, "C*": 4}, "sunlight_absorbed_by_an_opaque_piece_percent": 20, "daylight_through_a_10_nm_film_percent": 23, "width_of_hyperbolic_range_eV": 0.0, "absorption_of_a_small_sphere_in_water_um2_per_um3": {"400 to 700 nm": 12, "700 to 1350 nm": 2.0}, "mean_interband_ε2_from_800_to_2500_nm": 39}, "structure": {"cell": {"a": 4.065, "c": 19.79}, "sites": [["Au", "6c", 0, 0, 0.2523], ["Sb", "3a", 0, 0, 0], ["Te", "3b", 0, 0, 0.5]], "relaxed_in": "r²SCAN", "starting_structure": "a calculated one from the Alexandria database"}, "ground_state": {"method": "r²SCAN", "program": "dft", "energy_above_hull_meV_per_atom": 76, "magnetic_order": "none"}, "notes_on_the_results": {"notes": ["The free electrons' plasma energy is 8.26 eV (8.3 across c and 8.1 along c). With the transitions between bands, the lowest plasmon lies at 7.39 eV, where the mean ε₁ rises through zero and ε₂, with the free electrons' part, is 1.5. By axis, the lowest plasmons are: 7.42 eV across c and 7.32 eV along c.", "The mean ε₂ of the transitions between bands is already over 1 at 0.3 eV, the lowest energy that is looked at, so no onset is given. A clear window, in which it stays under 1 just above the plasmon, is looked for only where the plasmon lies under 5 eV.", "At 633 nm, depending on the polarisation, it reflects 75% across c and 78% along c, a contrast of 2 points by the unrounded values.", "The absorption of a small sphere of it in water has no strong, clear peak between 0.5 and 5 eV, but rises to 120 μm² per μm³ by 5 eV. The sphere's plasmon needs ε₁ near −3.5 and a small ε₂.", "From 7.33 eV to 7.41 eV, ε₁ is negative for one polarisation and positive for another. But to count as hyperbolic it has to be larger in size than ε₂ in both, and no such range is 0.05 eV wide. Within that stretch it comes nearest at 7.38 eV, where ε is −0.10 + 1.5i across c and 0.13 + 1.7i along c."]}, "run_times": {"this_property": ["r²SCAN single point with independent-particle optics (4 atoms, 784 k-points, 64 bands, k·p interpolation between the k-points): 43 s on 4 vCPUs (AMD EPYC)."]}}